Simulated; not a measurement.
{"formula": "Fe3Zn2", "space_group": "P-1", "property": "electric field gradients and quadrupole couplings", "method": {"name": "r²SCAN", "program": "dft", "known_error": "In our tests on 74 crystals, none a known magnet or with a U, 83 quadrupole couplings lay typically 10% from the measured ones, but small ones can be far off, and in four salts with nearly degenerate d orbitals Fe's Mössbauer splittings were mostly 1.6 to 3 times too large."}, "notes": ["The gradients are for atoms at rest. Vzz is the tensor's principal value of largest size. A coupling is the size of eQVzz/h, for the isotope's tabulated quadrupole moment Q (Stone, IAEA, INDC(NDS)-0833, 2021). A site's number counts its element's sites in the structure's order.", "The gradients are those of the magnetic state, whose order, uneven filling of the orbitals or slight distortion can give a site a gradient or an asymmetry that the structure's symmetry forbids. Where it makes a site's atoms differ, the largest is given. An NQR line leaves out the hyperfine field of that order, which would split it.", "The remaining notes are on the crystal's structure and ground state.", "r²SCAN puts the magnetic metals Cr, Fe and Co too low in energy beside many of their compounds, so one that has been made can seem unstable, most of all where that element is among its competing phases.", "r²SCAN can give a metal moments that are too large, or that the real one lacks, and can choose the wrong order."], "caution": "Some of these results are doubtful; see the notes after them.", "values": {"sites": {"Fe1": {"Vzz_1e21_V_per_m2": -2.31, "asymmetry": 0.84}, "Fe2": {"Vzz_1e21_V_per_m2": -3.84, "asymmetry": 0.86}, "Fe3": {"Vzz_1e21_V_per_m2": -4.88, "asymmetry": 0.88}, "Zn1": {"Vzz_1e21_V_per_m2": -2.41, "asymmetry": 0.47, "Vzz_axis": "at 19° to its shortest bond (to Fe)", "isotope": "67Zn", "quadrupole_coupling_size_MHz": 7.11, "highest_NQR_line_MHz": 2.05}, "Zn2": {"Vzz_1e21_V_per_m2": -2.93, "asymmetry": 0.29, "Vzz_axis": "at 81° to its shortest bond (to Fe)", "isotope": "67Zn", "quadrupole_coupling_size_MHz": 8.63, "highest_NQR_line_MHz": 2.55}}}, "structure": {"cell": {"a": 4.841, "b": 4.907, "c": 5.77, "alpha": 72.87, "beta": 72.57, "gamma": 84.54}, "sites": [["Fe", "2i", 0.0885, 0.2082, 0.0499], ["Fe", "2i", 0.3006, 0.5868, 0.1416], ["Fe", "2i", 0.3045, 0.5885, 0.6651], ["Zn", "2i", 0.0972, 0.2024, 0.5505], ["Zn", "2i", 0.4993, 0.0104, 0.7551]], "relaxed_in": "r²SCAN", "starting_structure": "a calculated one from the Alexandria database"}, "ground_state": {"method": "r²SCAN", "program": "dft", "energy_above_hull_meV_per_atom": 43, "magnetic_order": "ferromagnetic"}, "notes_on_the_results": {"notes": ["At Fe1, Fe2 and Fe3, a coarser mesh of k-points may change the gradient by up to a quarter, or by 0.04 × 10²¹ V/m² where it is small.", "Where the asymmetry is near 1, Vzz's sign and axis say little."]}, "run_times": {"this_property": ["r²SCAN single point with electric field gradients, 2 runs (10 atoms, spin-polarised): 2.7 min (1,521 k-points) and 9.7 min (3,468 k-points) on 16 vCPUs (AMD EPYC)."]}}